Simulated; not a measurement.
{"formula": "Hf3SbS8", "space_group": "R-3m", "property": "optical response and colour of a metal", "method": {"name": "r²SCAN+rVV10", "program": "dft", "known_error": "In our tests on 21 metals, its reflectance near 633 nm missed the measured one by 4 percentage points in the median, but by 19 to 28 in copper, TiN and AuAl₂, and in an earlier test by 38 in VN."}, "notes": ["The spectrum is that of independent particles, without local fields or spin–orbit coupling. The free electrons' damping isn't calculated, but taken as 0.1 eV. The transitions between bands are smeared by 0.1 eV, and their lifetimes, which would smooth peaks and dips, are left out.", "A reflectance is a flat surface's at normal incidence, and the colour is that of its mirror reflection in daylight. They and ε are means over polarisations. The film is free-standing and has that mean ε, and the sunlight is AM1.5G. The sphere is far smaller than the wavelength, and a value for a range is a mean over photon energy.", "Local fields would change ε most for light polarised perpendicular to its layers.", "The lowest plasmon is taken as the first energy at which ε₁ rises through zero with an ε₂ under 2, or under 5 if that zero is sharp. The strongest peak of energy loss can lie far higher."], "values": {"unscreened_plasma_energy_of_free_electrons_eV": 2.0, "least_unscreened_plasma_energy_over_polarisations_eV": 0.38, "polarisation_of_plasmon_and_onset": "across c", "lowest_plasmon_eV": 0.75, "interband_onset_eV": 1.24, "width_of_clear_window_above_plasmon_eV": 0.49, "reflectance_percent": {"450 nm": 33, "550 nm": 31, "633 nm": 29, "650 nm": 29}, "permittivity_at_633_nm": {"ε1": 11, "ε2": 2.8}, "interband_ε2": {"0.5 eV": 0.0, "0.75 eV": 0.06, "1 eV": 0.38, "1.25 eV": 0.74, "1.5 eV": 1.5, "2 eV": 3.1, "3 eV": 6.3, "5 eV": 6.2}, "colour_CIELAB": {"L*": 63, "a*": -1, "b*": -2, "C*": 2}, "sunlight_absorbed_by_an_opaque_piece_percent": 73, "daylight_through_a_10_nm_film_percent": 53, "width_of_hyperbolic_range_eV": 0.39, "absorption_of_a_small_sphere_in_water_um2_per_um3": {"400 to 700 nm": 7.5, "700 to 1350 nm": 1.3}, "mean_interband_ε2_from_800_to_2500_nm": 0.52}, "structure": {"cell": {"a": 7.351, "c": 17.873}, "sites": [["Hf", "9d", 0.5, 0, 0.5], ["Sb", "3b", 0, 0, 0.5], ["S", "6c", 0, 0, 0.2463], ["S", "18h", 0.1639, 0.8361, 0.0863]], "relaxed_in": "r²SCAN+rVV10", "starting_structure": "a calculated one from the Alexandria database"}, "ground_state": {"method": "r²SCAN+rVV10", "program": "dft", "energy_above_hull_meV_per_atom": 49, "magnetic_order": "none"}, "notes_on_the_results": {"notes": ["The free electrons' plasma energy is 2.00 eV (2.4 across c and 0.4 along c). The plasmon is given for light polarised across c, where the crystal conducts best. With the transitions between bands, the lowest plasmon lies at 0.75 eV, where that polarisation's ε₁ rises through zero and ε₂, with the free electrons' part, is 1.5. By axis, the lowest plasmons are: 0.75 eV across c and none under 8 eV (a zero at 0.11 eV is too damped) along c.", "Up to 8 eV, the mean ε₂ of the transitions between bands has local peaks of 8.2 at 2.8 eV, 6.9 at 3.5 eV and 10 at 6.1 eV. For light polarised across c, the ε₂ of the transitions between bands first reaches 1 at 1.24 eV. It stays under 1 from the plasmon up to 1.24 eV, which is a clear window of 0.49 eV.", "At 633 nm, depending on the polarisation, it reflects 33% across c and 23% along c, a contrast of 9 points by the unrounded values.", "Between 0.5 and 5 eV, a small sphere of it in water absorbs with its most prominent peak at 0.66 eV, where its cross-section for each volume is 22 μm² per μm³ and ε is −3.0 + 2.0i for the polarisation that absorbs most. The sphere's plasmon needs ε₁ near −3.5 and a small ε₂.", "From 0.3 eV, the lowest energy that is looked at, to 0.69 eV the crystal is hyperbolic: ε₁ is negative for one polarisation and positive for another, and in both larger in size than ε₂. The loss matters least at 0.44 eV, where ε is −19 + 6.6i across c and 6.1 + 0.16i along c. Its upper end is set by the negative ε₁, and just beyond it ε is −1.5 + 1.7i across c.", "The remaining notes are on the crystal's structure and ground state.", "The crystal's relaxation began in space group C2/m with 12 atoms in the primitive cell, and ended within 0.03 Å of the higher symmetry of space group R-3m.", "The ground state's Fermi level lies about 0.4 eV below a gap of about 0.6 eV, with 1 hole between them for every 12 atoms."]}, "run_times": {"this_property": ["r²SCAN+rVV10 single point with independent-particle optics (12 atoms, 6×6×6 k-mesh, 165 bands, k·p interpolation between the k-points): 77 s on 16 vCPUs (Intel Xeon)."]}}